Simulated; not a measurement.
{"formula": "Mn3Cr2Ti(PO4)6", "space_group": "P1", "property": "magnetic ground state among collinear orders", "method": {"name": "r²SCAN+U (U = 1.7 eV on Mn, 1 eV on Cr and 1.4 eV on Ti)", "program": "dft", "known_error": "On oxides and halides with a U in our tests, it told rightly whether a magnet has a net moment or is an antiferromagnet in 158 of 184, missed measured ordered moments by 0.3 μB on average, and gave an order to 10 of 11 that really have none. Its competing phases and elements may have used any of our builds. Put on one zero, their energies agreed within 0.13 meV per atom in nine of ten, but about one magnetic run in fifty ended in another state."}, "notes": ["The moments are spins alone, and a site's is that within a sphere whose radius is about 0.4 of its atom's shortest bond.", "A label such as Mn2 counts that element's sites, in the structure's order.", "In our tests on oxides, the gap in r²SCAN with a U missed measured ones by 0.5 eV on average, and was about as often too wide as too narrow.", "With a U, an order of the d orbitals can distort a crystal far more than it really does."], "caution": "Some of these results are doubtful; see the notes after them.", "values": {"magnetic_order": "ferrimagnetic", "kind_of_order_is_decided_in_this_method": false, "net_moment_μB_per_formula_unit": 7.0, "magnetisation_T": 0.19, "site_moments_μB": {"Mn2": 3.31, "Mn1": 4.08, "Mn3": 3.33, "Cr2": -2.44, "Cr1": -2.49, "O16": 0.03, "O8": 0.04}, "list_of_orders": [{"order": "spins opposed in all of the Cr2–Mn3 pairs at 2.89 Å, all of the Cr1–Mn2 pairs at 2.95 Å, all of the Mn1–Mn2 pairs at 4.10 Å, all of the Cr1–Mn1 pairs at 4.95 Å and none of the Cr2–Mn2 pairs at 4.95 Å", "energy_meV_per_magnetic_atom": -2.3}, {"order": "spins opposed in all of the Cr2–Mn3 pairs at 2.89 Å, all of the Cr1–Mn2 pairs at 2.95 Å, all of the Mn1–Mn2 pairs at 4.10 Å, all of the Cr1–Mn1 pairs at 4.95 Å and all of the Cr2–Mn2 pairs at 4.95 Å", "energy_meV_per_magnetic_atom": -1.3}, {"order": "spins opposed in all of the Cr2–Mn3 pairs at 2.89 Å, all of the Cr1–Mn2 pairs at 2.95 Å, all of the Mn1–Mn2 pairs at 4.10 Å, none of the Cr1–Mn1 pairs at 4.95 Å and all of the Cr2–Mn2 pairs at 4.95 Å", "energy_meV_per_magnetic_atom": -1.3}, {"order": "the ground state's order (spins opposed in all of the Cr2–Mn3 pairs at 2.89 Å, all of the Cr1–Mn2 pairs at 2.95 Å, none of the Mn1–Mn2 pairs at 4.10 Å, all of the Cr1–Mn1 pairs at 4.95 Å and all of the Cr2–Mn2 pairs at 4.95 Å)", "energy_meV_per_magnetic_atom": -1.0}, {"order": "parallel spins", "energy_meV_per_magnetic_atom": 0}]}, "structure": {"cell": {"a": 8.261, "b": 8.263, "c": 8.389, "alpha": 62.34, "beta": 62.18, "gamma": 62.42}, "sites": [["Mn", "1a", 0, 0, 0], ["Mn", "1a", 0.2067, 0.2034, 0.2058], ["Mn", "1a", 0.7016, 0.7142, 0.7076], ["Cr", "1a", 0.3495, 0.3555, 0.352], ["Cr", "1a", 0.852, 0.8526, 0.8514], ["Ti", "1a", 0.501, 0.4996, 0.498], ["P", "1a", 0.0972, 0.7978, 0.4039], ["P", "1a", 0.3035, 0.5988, 0.9029], ["P", "1a", 0.4017, 0.0998, 0.7896], ["P", "1a", 0.5982, 0.9086, 0.2976], ["P", "1a", 0.8027, 0.4043, 0.102], ["P", "1a", 0.8998, 0.3112, 0.6035], ["O", "1a", 0.0316, 0.8171, 0.2566], ["O", "1a", 0.1038, 0.2983, 0.4565], ["O", "1a", 0.1038, 0.7472, 0.901], ["O", "1a", 0.1685, 0.9585, 0.3577], ["O", "1a", 0.2565, 0.0301, 0.8055], ["O", "1a", 0.2582, 0.5931, 0.4289], ["O", "1a", 0.282, 0.4448, 0.1052], ["O", "1a", 0.3553, 0.1704, 0.9458], ["O", "1a", 0.3719, 0.5161, 0.7429], ["O", "1a", 0.4309, 0.2586, 0.5861], ["O", "1a", 0.4356, 0.1107, 0.2799], ["O", "1a", 0.4584, 0.6696, 0.8713], ["O", "1a", 0.5146, 0.7466, 0.3653], ["O", "1a", 0.5962, 0.4275, 0.2593], ["O", "1a", 0.6083, 0.9429, 0.7798], ["O", "1a", 0.6676, 0.8825, 0.446], ["O", "1a", 0.7429, 0.9094, 0.0981], ["O", "1a", 0.7471, 0.3739, 0.5114], ["O", "1a", 0.7937, 0.6093, 0.9581], ["O", "1a", 0.8248, 0.2603, 0.0282], ["O", "1a", 0.8467, 0.4693, 0.6798], ["O", "1a", 0.8971, 0.1109, 0.7469], ["O", "1a", 0.9453, 0.7843, 0.6082], ["O", "1a", 0.9621, 0.3452, 0.1804]], "relaxed_in": "r²SCAN+U (U = 1.7 eV on Mn, 1 eV on Cr and 1.4 eV on Ti)", "starting_structure": "a calculated one from the Materials Project"}, "ground_state": {"method": "r²SCAN+U", "program": "dft", "energy_above_hull_meV_per_atom": 89}, "notes_on_the_results": {"notes": ["By their coarse meshes of k-points, the list's energies can be several meV off.", "The crystal's relaxation began in space group R3 with 36 atoms in the primitive cell, and didn't keep that symmetry.", "The magnetic order is undecided, since the lowest states are too close to rank with confidence. One of them has opposed spins and no net moment, and the values are for another. Spins are opposed in all of the Cr2–Mn3 pairs at 2.88 Å and in all of the Cr1–Mn2 pairs at 2.94 Å.", "No state is clearly lower than this one, of those found from 44 collinear starts. The list's distances and energies, per Mn or Cr atom, are from rougher runs with fewer k-points, on the structure relaxed from parallel spins. With the two compared states relaxed and with the full k-points, this state lies 1.6 meV per Mn or Cr atom below parallel spins. The order that is lowest in the list has no final run to set against this one, so the pattern of the opposed spins is in doubt. The gap depends on the order: in r²SCAN+U and on the same k-points, another state, with opposed spins and no net moment, has a gap that is 0.08 eV wider. The list leaves out further states, from −1.1 up.", "The electrons with a U may settle in several states, and this is the lowest that a search found in this cell. The orbitals with a U have less symmetry than the starting structure, and the atoms were free to follow."]}}